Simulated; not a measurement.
{"formula": "AgCuCdSiS4", "space_group": "I-4", "property": "self-trapping of a carrier as a small polaron", "of": {"carrier": "hole"}, "method": {"name": "r²SCAN supercell at one k-point, searched from several distortions in PBEsol, with the carrier's self-interaction avoided by taking its energy from an orbital of the distorted, neutral cell and its forces from a run with a twentieth of it", "program": "VASP 6.6.1, with our DFT code for the permittivities", "known_error": "In 34 cases in oxides and halides, of which only three were free holes, it agreed with measurement on whether a carrier traps itself."}, "notes": ["A starting distortion around a single atom was calculated for Cu and S, and for no other element.", "Only a few of the crystal's bonds and sites were distorted, so a trap elsewhere isn't ruled out.", "The remaining notes are on the crystal's structure and ground state.", "r²SCAN puts Cu's and Ag's filled d levels too high, so such a compound's gap is typically 0.6 to 1.1 eV too narrow, and can close."], "structure": {"cell": {"a": 5.555, "c": 10.663}, "sites": [["Ag", "2a", 0, 0, 0], ["Cu", "2b", 0, 0, 0.5], ["Cd", "2c", 0, 0.5, 0.25], ["Si", "2d", 0, 0.5, 0.75], ["S", "8g", 0.1992, 0.2644, 0.6291]], "relaxed_in": "r²SCAN", "starting_structure": "a calculated one from the Open Quantum Materials Database"}, "values": {"trapping_energy_eV": 0.0}, "ground_state": {"method": "r²SCAN", "program": "our DFT code", "energy_above_hull_meV_per_atom": 11, "magnetic_order": "none"}, "notes_on_the_results": {"notes": ["The supercell has 48 atoms, and its images lie 10.3 Å apart. In that cell, at one mean-value k-point, away from Γ, VASP relaxed four starting distortions with PBEsol, in which none bound the hole, and then the likeliest of them with r²SCAN. In r²SCAN, at that k-point, the undistorted cell's highest filled orbital is 51% on Cu, 35% on S and 13% on Ag, counting only what lies within spheres about the atoms.", "No self-trapped hole was found. From the likeliest starting structure it spread too far to count as localised in both functionals, even when the forces that it exerts on the atoms were artificially increased. So the trapping energy is given as 0. A large polaron, wider than the cell, isn't ruled out."]}, "run_times": {"this_property": ["Our DFT code, r²SCAN single point (8 atoms, 4×4×4 k-mesh): 8 s on 4 vCPUs (AMD EPYC).", "Our DFT code, r²SCAN DFPT Γ-point phonons, permittivity and Born charges with their ground state (8 atoms, 128 k-points, further k-points of its own for the field's response): 43 s on 16 vCPUs (AMD EPYC)."]}}